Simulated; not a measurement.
{"material": "amorphous Sb₅₅Ge₈S₃₇", "nominal_atomic_percent": {"Ge": 8.0, "S": 37.0, "Sb": 55.0}, "how_its_cells_were_made": "A learned potential (a NEP) cooled 6 melts of about 100 atoms (starting temperature 1200 K) at 0.7 K/ps, under 0.3 GPa, and another, PET-MAD, annealed them. VASP, in r²SCAN+rVV10 without spin, then relaxed each glass's atoms and volume at 0 K. The melts were cooled under a load, which was chosen to bring six trial glasses near their measured densities. So fast a quench leaves more disorder than a real glass has, and the composition may really crystallise or unmix.", "cell": "Number 1 of 6. One cell's values scatter about the glass's.", "atoms_in_the_cell": {"Ge": 8, "S": 36, "Sb": 54}, "structure": {"method": "A learned potential's quench, last relaxed in r²SCAN+rVV10 by our DFT code.", "cubic_cell_side_angstrom": 14.242, "positions_angstrom": {"Ge": [[12.78, 7.18, 3.94], [11.86, 7.12, 12.35], [8.74, 12.43, 12.47], [5.23, 1.37, 7.4], [8.95, 5.8, 11.29], [9.35, 7.15, 5.51], [1.14, 12.76, 13.42], [1.81, 11.21, 2.53]], "S": [[8.3, 5.43, 13.41], [8.73, 0.12, 13.6], [1.88, 9.12, 3.4], [9.94, 8.22, 1.27], [5.35, 3.61, 7.03], [0.12, 5.83, 4.71], [7.34, 10.52, 1.97], [9.11, 5.65, 7.14], [9.92, 11.05, 13.79], [11.94, 7.28, 8.33], [12.73, 9.27, 4.66], [3.9, 12.01, 2.71], [4.93, 12.04, 8.21], [4.93, 7.39, 7.64], [0.74, 11.75, 11.3], [6.51, 3.85, 3.29], [5.93, 10.39, 5.33], [7.41, 7.38, 4.43], [9.85, 7.88, 11.57], [9.73, 12.74, 10.56], [3.51, 12.59, 12.97], [6.76, 11.51, 12.38], [9.71, 9.22, 6.23], [1.04, 10.79, 0.48], [6.1, 7.02, 1.16], [4.59, 9.74, 0.11], [13.08, 0.28, 11.18], [12.74, 9.11, 13.0], [1.69, 6.19, 11.65], [13.25, 7.25, 1.64], [9.02, 2.47, 8.53], [10.78, 4.54, 10.97], [5.86, 8.92, 10.5], [10.78, 6.21, 4.0], [2.33, 8.93, 9.08], [11.29, 3.28, 6.08]], "Sb": [[3.77, 10.09, 10.88], [12.02, 1.0, 5.57], [0.55, 2.07, 5.98], [6.0, 3.06, 10.9], [5.34, 9.09, 2.39], [8.42, 0.12, 1.83], [2.25, 3.21, 9.69], [3.74, 7.01, 5.6], [12.23, 12.19, 11.39], [9.99, 2.57, 1.84], [4.62, 1.58, 0.76], [1.79, 1.11, 1.27], [0.18, 12.71, 4.09], [2.84, 5.56, 1.46], [1.01, 13.89, 7.44], [1.01, 7.07, 6.7], [8.06, 13.44, 6.65], [5.17, 6.77, 11.43], [2.0, 2.24, 12.37], [12.82, 13.37, 1.74], [6.93, 5.41, 9.59], [0.32, 9.28, 10.62], [11.54, 5.69, 0.41], [4.39, 0.6, 12.25], [12.02, 9.49, 1.08], [11.74, 1.79, 13.84], [10.43, 9.15, 8.71], [12.89, 0.71, 8.79], [7.74, 5.85, 2.54], [4.19, 12.08, 5.77], [8.85, 3.34, 6.22], [5.41, 12.05, 0.41], [7.21, 0.96, 9.23], [4.07, 3.58, 3.19], [6.97, 10.85, 7.5], [10.52, 12.61, 5.5], [10.29, 12.33, 2.7], [3.18, 0.59, 9.03], [0.63, 3.73, 1.86], [7.78, 3.05, 13.22], [3.19, 6.4, 9.33], [8.15, 9.35, 14.1], [0.77, 9.69, 5.52], [5.85, 0.13, 5.08], [3.25, 4.18, 5.93], [2.15, 8.34, 12.77], [10.02, 2.28, 11.59], [13.45, 6.47, 10.19], [13.61, 3.99, 13.53], [13.8, 3.46, 8.76], [12.49, 1.68, 2.88], [3.98, 4.02, 13.52], [2.21, 0.5, 4.04], [12.7, 11.03, 8.79]]}}, "density": {"method": "The volume that VASP's r²SCAN+rVV10 gave after the learned potential's quench.", "known_error": "It was about 4% under the measured density in 32 chalcogenide glasses and films.", "g_per_cm3": 4.78}, "thermal_conductivity": {"method": "Calculated by the harmonic theory of Allen and Feldman, in r²SCAN+rVV10 without spin, by our plane-wave PAW DFT code. That relaxed the cell's atoms again at its volume, to 0.003 eV/Å, and found its force constants by perturbation theory, at 300 eV and Γ. They were interpolated to 4×4×4 wavevectors. The long-ranged forces of the Born charges are left out in this cell, where the filled and empty levels at that k-point, which may be a defect's, lie within 0.5 eV, and the levels there are smeared by 0.05 eV. A mode's diffusivity sums its couplings to the others by the heat flux, and we gave that sum's delta function a Gaussian's standard deviation of 0.45 meV, which is four spacings of the lower half of the modes. The modes have Bose–Einstein statistics, and the structure is frozen at every temperature. Anharmonicity, the long free paths of sound waves, any electrons' heat and a film's interfaces are left out.", "known_error": "It usually reads low, and it failed its check on changes. For about 35 chalcogenide glasses and films at room temperature, it gave a median of about 0.75 of the measured value, and 0.6 to 1.15 for eight in ten. Most bulk selenides read about 0.7, as did Ge₂Sb₂Te₅, the best-measured film, while one laboratory's films and two Te-rich glasses mostly read high. It followed the changes among bulk Ge–Ga–Se glasses, but among like tellurides it did worse than assuming none. Other temperatures are unchecked, and many such glasses soften or crystallise below 600 K.", "cautions": ["Some of these results are doubtful; see the notes after them."], "at_300_k_w_per_m_k": 0.156, "along_x_y_and_z_at_300_k_w_per_m_k": [0.166, 0.132, 0.17], "by_temperature_w_per_m_k": {"100 K": 0.14, "150 K": 0.149, "200 K": 0.153, "250 K": 0.155, "300 K": 0.156, "400 K": 0.157, "500 K": 0.158, "600 K": 0.158}, "notes_on_the_results": {"cautions": ["In this cell, some interpolated modes away from Γ are imaginary, and are left out."]}}, "run_times": ["r²SCAN+rVV10 relaxation, perturbation theory and Allen–Feldman sums in our DFT code (98 atoms): 695 s on 16 vCPUs (AMD EPYC)."]}